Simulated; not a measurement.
{"formula": "La2InGe", "space_group": "P2_1/m", "property": "relaxed structure and formation energy", "method": {"name": "r²SCAN", "program": "dft", "known_error": "On alloys and other crystals with few anions or none in our tests, it missed measured formation enthalpies by 0.05 eV per atom and volumes by 1.5% on average. Its competing phases and elements may have used any of our builds. Put on one zero, their energies agreed within 0.13 meV per atom in nine of ten, but about one magnetic run in fifty ended in another state."}, "notes": ["A learned potential took the relaxation's first steps, and DFT finished it. No distortion of lower symmetry was looked for, except any that an order of spins or orbitals brings, so the crystal may be unstable against one.", "The hull is built from a list of measured and predicted phases of these elements, in the same method. Most of those were relaxed by a learned potential and then loosely by DFT, which in a few left the potential's cell as it was.", "The states at the Fermi level are averaged over about 0.1 eV.", "A label such as La1 counts that element's sites, in the structure's order.", "The formation energy is relative to double hcp La, tetragonal In and diamond Ge.", "r²SCAN can give a metal moments that are too large, or that the real one lacks, and can choose the wrong order."], "caution": "Some of these results are doubtful; see the notes after them.", "values": {"formation_energy_eV_per_atom": -0.81, "energy_above_hull_meV_per_atom": 42, "cohesive_energy_eV_per_atom": 4.34, "band_gap_eV": 0.0, "states_at_fermi_level_per_eV_per_atom": 0.42, "unenhanced_sommerfeld_coefficient_mJ_per_K2_per_mol_of_atoms": 0.99, "density_g_per_cm3": 6.43, "volume_Å3_per_atom": 30.04, "magnetic_order": "ferromagnetic", "kind_of_order_is_decided_in_this_method": false, "net_moment_μB_per_formula_unit": 1.01, "dimensions_of_bonding": 3, "is_polar": false, "nearest_neighbours_Å": {"In–Ge": 2.81, "La–Ge": 3.22}, "neighbours": {"La1": "3 Ge (2 at 3.22 and 1 at 3.53 Å), 4 In (2 at 3.36, 1 at 3.38 and 1 at 3.40 Å) and 4 La (2 at 3.91 and 2 at 4.09 Å)", "La2": "4 Ge (2 at 3.22, 1 at 3.30 and 1 at 3.56 Å), 3 In (2 at 3.35 and 1 at 3.42 Å) and 6 La (2 at 3.98, 2 at 4.01 and 2 at 4.09 Å)", "In": "2 Ge at 2.81 Å (101° apart) and 7 La at 3.35 to 3.42 Å", "Ge": "2 In at 2.81 Å (101° apart) and 7 La at 3.22 to 3.56 Å"}, "lowest_mixture_of_other_formulas": [{"formula": "La4Ge3", "space_group": "I-43d", "share_of_atoms": 0.583, "formation_energy_eV_per_atom": -0.974, "structure_is_by_analogy": true}, {"formula": "La3In5", "space_group": "Cmcm", "share_of_atoms": 0.333, "formation_energy_eV_per_atom": -0.686, "structure_is_by_analogy": true}, {"formula": "LaIn", "space_group": "I4/mmm", "share_of_atoms": 0.083, "formation_energy_eV_per_atom": -0.66, "structure_is_from": "our own calculations"}], "energy_above_that_mixture_meV_per_atom": 42}, "structure": {"cell": {"a": 6.358, "b": 4.33, "c": 9.177, "beta": 107.96}, "sites": [["La", "2e", 0.1967, 0.25, 0.4207], ["La", "2e", 0.7236, 0.25, 0.9373], ["In", "2e", 0.6353, 0.25, 0.2868], ["Ge", "2e", 0.1365, 0.25, 0.7901]], "relaxed_in": "r²SCAN", "before_relaxation": {"source": "a calculated one from the Alexandria database", "space_group": "P2_1/m", "cell": {"a": 6.373, "b": 4.319, "c": 9.19, "beta": 107.96}, "sites": [["La", "2e", 0.1947, 0.25, 0.4204], ["La", "2e", 0.7232, 0.25, 0.9383], ["In", "2e", 0.6321, 0.25, 0.2883], ["Ge", "2e", 0.1331, 0.25, 0.7911]]}}, "notes_on_the_results": {"notes": ["Another structure of this formula, one built by analogy with a form of La₂AlGe, in space group Amm2, lies 6 meV per atom above the crystal.", "The magnetic order is undecided, since the lowest states are too close to rank with confidence."]}, "run_times": {"relaxation_and_ground_state": ["The learned potential PET-MAD, first guess at the structure, which DFT may not use (8 atoms): 14 s on 4 vCPUs (AMD EPYC).", "r²SCAN single point, 2 runs (8 atoms): 9 s (200 k-points, light settings) and 13 s (36 k-points, spin-polarised) on 4 vCPUs (AMD EPYC).", "r²SCAN single point, 31 runs (spin-polarised): from 6 s (8 atoms, 192 k-points, light settings) to 1.9 min (16 atoms, 100 k-points, light settings) on 16 vCPUs, summing to 19 min.", "r²SCAN relaxation (8 atoms, 168 k-points, spin-polarised, 6 steps): 45 s on 16 vCPUs (Intel Xeon).", "r²SCAN single point with band energies (8 atoms, 360 k-points, bands at 272 k-points, spin-polarised): 56 s on 16 vCPUs (Intel Xeon).", "Together these used 5.5 vCPU-hours."]}}